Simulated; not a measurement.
{"formula": "Sc3Cu7Zn2", "space_group": "R-3m", "property": "optical response and colour of a metal", "method": {"name": "r²SCAN", "program": "dft", "known_error": "In our tests on 21 metals, its reflectance near 633 nm missed the measured one by 4 percentage points in the median, but by 19 to 28 in copper, TiN and AuAl₂, and in an earlier test by 38 in VN."}, "notes": ["The spectrum is that of independent particles, without local fields or spin–orbit coupling. The free electrons' damping isn't calculated, but taken as 0.1 eV. The transitions between bands are smeared by 0.1 eV, and their lifetimes, which would smooth peaks and dips, are left out.", "A reflectance is a flat surface's at normal incidence, and the colour is that of its mirror reflection in daylight. They and ε are means over polarisations. The film is free-standing and has that mean ε, and the sunlight is AM1.5G. The sphere is far smaller than the wavelength, and a value for a range is a mean over photon energy. The dip is the lowest clear local minimum from 390 to 750 nm, and its place is only rough.", "r²SCAN puts the filled d bands of Cu too high, so any transitions from them begin too low, in a true metal by some tenths of an eV.", "The lowest plasmon is taken as the first energy at which ε₁ rises through zero with an ε₂ under 2, or under 5 if that zero is sharp. The strongest peak of energy loss can lie far higher. Over 8 eV ε₁ often grazes zero, so the plasmon can be many eV wide, and another zero could have counted. Its energy hasn't been tested against measurement."], "values": {"unscreened_plasma_energy_of_free_electrons_eV": 4.41, "least_unscreened_plasma_energy_over_polarisations_eV": 4.33, "polarisation_of_plasmon_and_onset": "none, as they are those of the mean ε", "lowest_plasmon_eV": 12.18, "interband_onset_eV": null, "reflectance_percent": {"450 nm": 41, "550 nm": 60, "633 nm": 65, "650 nm": 67}, "permittivity_at_633_nm": {"ε1": -9.3, "ε2": 12}, "dip_in_reflectance": {"wavelength_nm": 450, "reflectance_percent": 41}, "interband_ε2": {"0.5 eV": 134, "0.75 eV": 51, "1 eV": 30, "1.25 eV": 26, "1.5 eV": 17, "2 eV": 11, "3 eV": 9.8, "5 eV": 6.1}, "plasmonic_quality_−ε1/ε2_at_633_nm": 0.78, "colour_CIELAB": {"L*": 81, "a*": 0, "b*": 17, "C*": 17}, "sunlight_absorbed_by_an_opaque_piece_percent": 33, "daylight_through_a_10_nm_film_percent": 38, "width_of_hyperbolic_range_eV": 0.0, "absorption_of_a_small_sphere_in_water_um2_per_um3": {"400 to 700 nm": 25, "700 to 1350 nm": 4.4}, "mean_interband_ε2_from_800_to_2500_nm": 42}, "structure": {"cell": {"a": 5.001, "c": 24.136}, "sites": [["Sc", "3a", 0, 0, 0], ["Sc", "6c", 0, 0, 0.1413], ["Cu", "3b", 0, 0, 0.5], ["Cu", "18h", 0.1653, 0.8347, 0.2488], ["Zn", "6c", 0, 0, 0.3332]], "relaxed_in": "r²SCAN", "starting_structure": "a calculated one from the Alexandria database"}, "ground_state": {"method": "r²SCAN", "program": "dft", "energy_above_hull_meV_per_atom": 29, "magnetic_order": "none"}, "notes_on_the_results": {"notes": ["The free electrons' plasma energy is 4.41 eV (4.4 across c and 4.3 along c). The mean ε₁ first rises through zero at 2.87 eV, but with an ε₂ of 9.4 that is too damped to count as a plasmon. The lowest zero that is sharp, or has little loss, is the plasmon at 12.18 eV.", "Up to 8 eV, the mean ε₂ of the transitions between bands has a local peak of 11 at 3.3 eV. It is already over 1 at 0.3 eV, the lowest energy that is looked at, so no onset is given. A clear window, in which it stays under 1 just above the plasmon, is looked for only where the plasmon lies under 5 eV.", "Between 0.5 and 5 eV, a small sphere of it in water absorbs with its most prominent peak at 2.56 eV, where its cross-section for each volume is 34 μm² per μm³ and ε is −2.7 + 7.7i for the polarisation that absorbs most. By 5 eV that cross-section has risen further, to 80. The sphere's plasmon needs ε₁ near −3.5 and a small ε₂.", "From 2.75 eV to 2.90 eV, ε₁ is negative for one polarisation and positive for another, and that is the widest of several such stretches. But to count as hyperbolic it has to be larger in size than ε₂ in both, and no such range is 0.05 eV wide. Within that stretch it comes nearest at 2.86 eV, where ε is −0.07 + 9.2i across c and 0.08 + 9.5i along c."]}, "run_times": {"this_property": ["r²SCAN single point with independent-particle optics (12 atoms, 392 k-points, 168 bands, k·p interpolation between the k-points): 2.1 min on 4 vCPUs (AMD EPYC)."]}}